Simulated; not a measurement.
{"formula": "Ag2Cr2SnS6", "space_group": "C2/m", "property": "magnetic ground state among collinear orders", "method": {"name": "r²SCAN", "program": "dft", "known_error": "On insulators without a U in our tests, it told rightly whether a magnet has a net moment or is an antiferromagnet in 124 of 135, missed measured ordered moments by 0.4 μB on average, and gave an order to 9 of 22 that really have none. Its competing phases and elements may have used any of our builds. Put on one zero, their energies agreed within 0.13 meV per atom in nine of ten, but about one magnetic run in fifty ended in another state."}, "notes": ["The moments are spins alone, and a site's is that within a sphere whose radius is about 0.4 of its atom's shortest bond.", "A label such as S1 counts that element's sites, in the structure's order.", "The values with spin–orbit coupling rest on a further run, with no atom moved and the spins started along c. All the others leave it out."], "caution": "Some of these results are doubtful; see the notes after them.", "values": {"magnetic_order": "antiferromagnetic", "kind_of_order_is_decided_in_this_method": true, "net_moment_μB_per_formula_unit": 0.0, "site_moments_μB": {"Cr": [2.72, -2.72], "S1": [0.08, -0.08], "S2": [0.05, -0.05, 0.0]}, "with_spin_orbit": {"sizes_of_spin_moments_μB": {"Cr": 2.72}}, "without_it_on_the_same_k_points": {"sizes_of_spin_moments_μB": {"Cr": 2.72}}, "list_of_orders": [{"order": "the ground state's order (spins opposed in none of the Cr–Cr pairs at 3.48 Å, half at 3.65 Å and half at 7.65 Å)", "energy_meV_per_magnetic_atom": -11.3}, {"order": "spins opposed in all of the Cr–Cr pairs at 3.48 Å, none at 3.65 Å and all at 7.65 Å", "energy_meV_per_magnetic_atom": -3.4}, {"order": "spins opposed in all of the Cr–Cr pairs at 3.48 Å, none at 3.65 Å and none at 7.65 Å", "energy_meV_per_magnetic_atom": -2.6}, {"order": "spins opposed in none of the Cr–Cr pairs at 3.48 Å, none at 3.65 Å and all at 7.65 Å", "energy_meV_per_magnetic_atom": -0.6}, {"order": "parallel spins", "energy_meV_per_magnetic_atom": 0}]}, "structure": {"cell": {"a": 6.195, "b": 10.811, "c": 7.667, "beta": 106.62}, "sites": [["Ag", "4g", 0, 0.177, 0], ["Cr", "4h", 0, 0.3392, 0.5], ["Sn", "2c", 0, 0, 0.5], ["S", "4i", 0.4112, 0, 0.6828], ["S", "8j", 0.1118, 0.1767, 0.3201]], "relaxed_in": "r²SCAN", "starting_structure": "a calculated one from the Alexandria database"}, "ground_state": {"method": "r²SCAN", "program": "dft", "energy_above_hull_meV_per_atom": 41}, "notes_on_the_results": {"notes": ["By their coarse meshes of k-points, the list's energies can be several meV off.", "Spins are parallel out to 3.48 Å, and opposed in half of the Cr–Cr pairs at 3.65 Å. The spins form (110) layers 1.7 to 3.5 Å apart, two up and two down.", "This is the lowest state found from 11 collinear starts. The list's distances and energies, per Cr, are from rougher runs with fewer k-points, on the structure relaxed from parallel spins. With the two compared states relaxed and with the full k-points, this state lies 11.2 meV per Cr below parallel spins. The list leaves out further states, from +9.1 up.", "In its magnetic order, a distortion strains the crystal by up to 1.9% and shifts atoms by up to 0.05 Å, which is averaged out in the structure that is given.", "Without a U, the gap in r²SCAN of a compound with moments on an open d shell can be several times too narrow."]}}